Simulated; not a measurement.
{"formula": "CuC2N3", "space_group": "Cmcm", "property": "infrared spectrum", "method": {"name": "r²SCAN+rVV10, from the harmonic vibrations at Γ and the Born charges, with the response to a field in r²SCAN", "program": "dft", "known_error": "In our tests of r²SCAN on 200 measured infrared and Raman lines of 41 crystals, half of the frequencies were within 1.6% and nine in ten within 7%, soft ones worst, but no intensity was compared with a measurement."}, "notes": ["By symmetry, the optical modes are 5Ag + 3B1g + 2B2g + 5B3g, seen in Raman spectra alone; 6B1u + 6B2u + 3B3u, seen in infrared spectra alone; and 3Au, seen in neither.", "The lines are at their harmonic, transverse frequencies. Stability away from Γ wasn't calculated. Only some are described one by one, mostly the strongest. Intensities are areas, averaged over directions and for a mole of the formula as it's written. A relative one has the largest as 100, and is null where symmetry forbids the line. Brackets give the direction of the field that is absorbed. Only the main shares of the kinetic energy are given.", "The remaining notes are on the crystal's structure and ground state.", "The gap in r²SCAN+rVV10 is typically 20 to 30% too narrow, by our tests."], "caution": "Some of these results are doubtful; see the notes after them.", "values": {"infrared_active_lines": 15, "strongest_line_cm-1": 2320, "its_intensity_km_per_mol": 3626, "total_intensity_km_per_mol": 4629, "highest_polar_longitudinal_frequency_cm-1": 2394, "lines": [{"frequency_cm-1": 15, "symmetry": "B1g", "relative_intensity": null, "raman_active": true, "kinetic_energy": "N 65%, C 35%", "motion": "shifts C₂N₃ groups"}, {"frequency_cm-1": 1467, "symmetry": "B1u (∥ c)", "relative_intensity": 18, "raman_active": false, "kinetic_energy": "N 98%", "motion": "stretches C–N antisymmetrically"}, {"frequency_cm-1": 2320, "symmetry": "B1u (∥ c)", "relative_intensity": 100, "raman_active": false, "kinetic_energy": "C 63%, N 37%", "motion": "stretches C–N"}, {"frequency_cm-1": 2397, "symmetry": "B3g", "relative_intensity": null, "raman_active": true, "kinetic_energy": "C 63%, N 37%", "motion": "stretches C–N"}], "all_absorbing_lines_cm-1": [43, 52, 97, 189, 197, 245, 363, 458, 479, 491, 640, 1017, 1467, 2320, 2349], "their_relative_intensities": [0, 0, 0, 1, 1, 1, 0, 2, 0, 0, 1, 1, 18, 100, 2]}, "structure": {"cell": {"a": 3.37, "b": 5.791, "c": 15.611}, "sites": [["Cu", "4a", 0, 0, 0], ["C", "8f", 0, 0.1842, 0.1767], ["N", "4c", 0, 0.2846, 0.25], ["N", "8f", 0, 0.1196, 0.1059]], "relaxed_in": "r²SCAN+rVV10", "starting_structure": "a calculated one from the Materials Cloud three-dimensional crystals database, as copied in the data set Massive Atomic Diversity"}, "ground_state": {"method": "r²SCAN+rVV10", "program": "dft", "energy_above_hull_meV_per_atom": 346, "magnetic_order": "none"}, "notes_on_the_results": {"notes": ["The Born charges, as means over directions and each element's atoms, are 0.72 for Cu, 1.55 for C and −1.28 for N.", "The lowest vibration at Γ, at 15 cm⁻¹, is too near zero to tell whether the crystal would distort."]}, "run_times": {"this_property": ["r²SCAN+rVV10 finite-difference Γ-point phonons with their ground state (12 atoms, 128 k-points): 7.2 min on 16 vCPUs (AMD EPYC).", "r²SCAN DFPT permittivity and Born charges with their ground state (12 atoms, 128 k-points, 128-point k-mesh for the field's response in a reduced basis): 2.1 min on 16 vCPUs (Intel Xeon).", "Together these used 2.5 vCPU-hours."]}}